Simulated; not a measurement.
{"formula": "CsGdP4O12", "space_group": "P2_1/c", "property": "lattice thermal conductivity", "of": {"temperature_K": 300}, "method": {"name": "the phonons' Boltzmann equation with three-phonon, four-phonon and isotope scattering but none by spins, and wave-like tunnelling between branches, on forces from r²SCAN", "program": "The DFT code, phono3py 4.13 and FourPhonon 1.3, with our own scripts for the force constants", "known_error": "In our test of r²SCAN near 300 K on 44 crystals that are bonded in three dimensions, it lay typically 13% above single crystals' measured values and 50% above polycrystals', and one in ten was off by a factor of 2. None of those was a metal or a magnet, or held hydrogen."}, "notes": ["The conductivity is a mean over directions, for the perfect lattice as it is at 0 K, whether or not that survives to this temperature.", "The force constants were fitted to the forces in 70 randomly displaced supercells, with Born charges found by perturbation theory with PBEsol, on the crystal as relaxed in that.", "The forces are those of the ferromagnetic state that was calculated, at 0 K. Heat that the spins carry is left out, and so is their scattering of phonons. That scattering would lower the lattice's part, above all where the spins are disordered. In our test at 300 K, MnF₂, MnO and MnTe, and NiO and Fe₂O₃ with a U, came out at 0.7 to 1.4 times their measured conductivities, but Cr₂O₃ at 3.4 times.", "The strongest bonds set the cubic forces' share, which says little of a loosely held atom.", "The carriers' medians are weighted by the heat that each mode carries, and that of the free path needn't be the product of the other two. These medians follow whichever modes still carry the heat, so more scattering can raise them.", "Branches are counted from the lowest at each wavevector.", "The phonons' mesh has 45 wavevectors, and a listed mode's share of the heat is that of all its equivalent wavevectors together. The modes nearest Γ also stand for the longer waves that the mesh misses, so their shares, and those of the lowest frequencies, depend on the mesh.", "Tunnelling between branches is in the conductivity, and is left out of the shares of the heat and of the medians.", "The heat capacity and the diffusivity too are the vibrations' alone.", "Wavevectors q are in the reciprocal axes of the conventional cell.", "The remaining notes are on the crystal's structure and ground state.", "The gap in r²SCAN is typically 20 to 30% too narrow, by our tests.", "r²SCAN can choose the wrong magnetic order, or give one to a crystal that really has none."], "caution": "The crystal's structure or ground state is in some doubt; see the notes after the results.", "structure": {"cell": {"a": 10.361, "b": 8.957, "c": 12.936, "beta": 123.73}, "sites": [["Cs", "4e", 0.222, 0.0635, 0.0407], ["Gd", "4e", 0.3167, 0.7266, 0.8189], ["P", "4e", 0.0311, 0.0279, 0.2862], ["P", "4e", 0.1994, 0.6071, 0.0266], ["P", "4e", 0.3273, 0.174, 0.3676], ["P", "4e", 0.3876, 0.0926, 0.7422], ["O", "4e", 0.0426, 0.5434, 0.9055], ["O", "4e", 0.0775, 0.583, 0.7263], ["O", "4e", 0.125, 0.5963, 0.2937], ["O", "4e", 0.1599, 0.1581, 0.3478], ["O", "4e", 0.1618, 0.7095, 0.0971], ["O", "4e", 0.2678, 0.0485, 0.5998], ["O", "4e", 0.2797, 0.207, 0.7582], ["O", "4e", 0.2985, 0.665, 0.9856], ["O", "4e", 0.3721, 0.0324, 0.3355], ["O", "4e", 0.4232, 0.5396, 0.3235], ["O", "4e", 0.4305, 0.2454, 0.4909], ["O", "4e", 0.4816, 0.6778, 0.7455]], "relaxed_in": "r²SCAN", "starting_structure": "a measured one from the Crystallography Open Database"}, "values": {"conductivity_W_per_m_K": 1.2, "conductivity_by_axis_W_per_m_K": {"a": 1.0, "b": 1.3, "c": 1.5}, "principal_conductivities_W_per_m_K": [0.89, 1.3, 1.5], "isotopically_pure_conductivity_W_per_m_K": 1.2, "conductivity_in_100_nm_grains_W_per_m_K": 1.0, "conductivity_by_axis_within_one_100_nm_grain_W_per_m_K": {"a": 0.91, "b": 1.0, "c": 1.3}, "frequency_below_which_heat_is_carried_in_100_nm_grains_cm-1": {"50%": 50, "90%": 467}, "percent_of_heat_by_the_lowest_three_branches_in_100_nm_grains": 47, "lattice_thermal_diffusivity_mm2_per_s": 0.62, "isochoric_heat_capacity_MJ_per_m3_K": 1.93, "heat_carriers": {"median_free_path_nm": 22, "median_speed_km_per_s": 2.1, "median_lifetime_ps": 9.7, "percent_of_heat_capacity_that_carries_half_the_heat": 0.51}, "frequency_below_which_heat_is_carried_cm-1": {"50%": 37, "90%": 336}, "percent_of_heat_by_frequency_cm-1": {"0 to 100": 78, "100 to 200": 9, "200 to 300": 2, "300 to 400": 2, "400 to 500": 3, "500 to 600": 3, "over 600": 3}, "percent_of_heat_by_branch": {"1": 25, "2": 24, "3": 7, "4": 0, "5": 3, "6": 1, "7 to 216": 40}, "modes_that_carry_the_most_heat": [{"branch": 2, "at": "q = (0, 1/5, 0)", "equivalent_wavevectors": 2, "frequency_cm-1": 28, "speed_km_per_s": 3.5, "lifetime_ps": 26, "percent_of_heat": 8.7}, {"branch": 3, "at": "q = (0, 1/5, 0)", "equivalent_wavevectors": 2, "frequency_cm-1": 36, "speed_km_per_s": 3.7, "lifetime_ps": 16, "percent_of_heat": 6.1}, {"branch": 1, "at": "q = (1/3, 0, −1/3)", "equivalent_wavevectors": 2, "frequency_cm-1": 31, "speed_km_per_s": 2.5, "lifetime_ps": 18, "percent_of_heat": 5.2}, {"branch": 1, "at": "q = (0, 0, 1/3)", "equivalent_wavevectors": 2, "frequency_cm-1": 28, "speed_km_per_s": 2.3, "lifetime_ps": 16, "percent_of_heat": 3.8}, {"branch": 7, "at": "q = (0, 0, 1/3)", "equivalent_wavevectors": 2, "frequency_cm-1": 57, "speed_km_per_s": 3.6, "lifetime_ps": 6.7, "percent_of_heat": 3.8}, {"branch": 1, "at": "q = (0, 1/5, 0)", "equivalent_wavevectors": 2, "frequency_cm-1": 20, "speed_km_per_s": 2.5, "lifetime_ps": 23, "percent_of_heat": 3.8}, {"branch": 2, "at": "q = (1/3, 1/5, −1/3)", "equivalent_wavevectors": 4, "frequency_cm-1": 37, "speed_km_per_s": 2.2, "lifetime_ps": 11, "percent_of_heat": 3.8}, {"branch": 2, "at": "q = (0, 1/5, 1/3)", "equivalent_wavevectors": 4, "frequency_cm-1": 38, "speed_km_per_s": 2.1, "lifetime_ps": 11, "percent_of_heat": 3.3}], "heat_capacity_weighted_anharmonic_linewidth_percent_of_frequency": 1.8, "cubic_forces_at_classical_thermal_displacements_percent_of_harmonic": 13, "four_phonon_percent_of_heat_carrying_phonons_scattering": 13, "tunnelling_percent_of_conductivity": 27}, "ground_state": {"method": "r²SCAN", "program": "dft", "energy_above_hull_meV_per_atom": 0, "magnetic_order": "ferromagnetic", "kind_of_order_is_decided_in_this_method": false}, "notes_on_the_results": {"notes": ["The direction of the lowest principal value lies 3° from the normal to b and c.", "The conductivity would be 13% higher without four-phonon scattering, and unchanged in the relaxation-time approximation.", "Our own correction for the longest sound waves, which phono3py's mesh samples poorly, gives 14% of the conductivity.", "The grains' walls are taken to scatter every phonon. The conductivity in grains includes 0.33 W/(m K) of tunnelling, which was calculated again with the walls' scattering added to the modes' widths. The values by axis within one grain include tunnelling.", "Tunnelling isn't calculated again for the mean values without four-phonon scattering and with one isotope of each element, but is held at 0.32 W/(m K).", "By the fitted force constants, the lowest optical mode at Γ is 45 cm⁻¹, with 92% of its kinetic energy on Cs; and the lowest mode of the waves that double the cell, at q = (0, 0, 1/2), is 37 cm⁻¹, with 61% of its kinetic energy on Cs, 16% on O and 13% on Gd. Under 40 cm⁻¹ the fit can be off by tens of cm⁻¹, and can hide a weak instability. A mode can be low because its atoms are heavy, so these shares needn't show which atom is held most loosely.", "A separate calculation of its harmonic spectrum, by frozen waves, found no imaginary mode at its own wavevectors.", "The remaining notes are on the crystal's structure and ground state.", "The magnetic order is undecided, since the lowest states are too close to rank with confidence."]}, "run_times": {"this_property": ["Drawing of randomly displaced supercells: 21 s on 4 vCPUs (Intel Xeon).", "r²SCAN single point, 74 runs (spin-polarised): from 24 s (216 atoms, 1 k-point) to 9.6 min (360 atoms, 4 k-points) on 16 vCPUs, summing to 2.7 h.", "PBEsol single point, 2 runs (72 atoms, spin-polarised): 32 s (12 k-points) and 32 s (48 k-points) on 16 vCPUs.", "PBEsol relaxation (72 atoms, 12 k-points, spin-polarised, 8 steps): 38 s on 16 vCPUs (Intel Xeon).", "PBEsol single point with band energies, 2 runs (72 atoms, 48 k-points, spin-polarised): 62 s (bands at 50 k-points) and 94 s (bands at 45 k-points) on 16 vCPUs.", "PBEsol DFPT permittivity and Born charges with their ground state (72 atoms, 12 k-points, further k-points of its own for the field's response, spin-polarised): 4.8 min on 16 vCPUs (Intel Xeon).", "phono3py and FourPhonon, phonon Boltzmann transport with three-phonon scattering and randomly sampled four-phonon processes, after a fit of force constants to given forces (72 atoms, 45 three-phonon q-points): 40 min on 32 vCPUs (AMD EPYC).", "Together these used 68 vCPU-hours."]}}